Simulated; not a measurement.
{"formula": "K8Co3O8", "space_group": "C2/m", "property": "orbital make-up of the electronic states", "method": {"name": "r²SCAN+U (U = 2.3 eV on Co), with Löwdin's projections of the states", "program": "our DFT code", "known_error": "In our tests on eleven compounds of Cr to Ni, VASP's U, which acts on other orbitals than our DFT code's, gave the d states 1 to 9 points more of the valence edge, in one made the lowest empty state another band's, and moved the d states' centre up by up to 0.4 eV and the anion's p down by up to 0.6 in the five where those were compared, while another choice of orbitals often changes a share by 10 to 60% of itself."}, "notes": ["Our DFT code projects the states on free atoms' orbitals, made orthogonal by Löwdin's method, and our own script averages over energy, so counts and shares are approximate.", "A shell's centre is the mean energy of the middle 80% of its filled states, over all its element's atoms, and its marks are the means around their 10% and 90% points. Its count includes its share of the bonds, so a formally empty shell has one too.", "What a shell has below the lowest energy that is counted, as in the 2s bands of N, O and F, is left out, so its count can be short.", "Energies are from the valence-band top, and states are counted down to −12 eV, or −17 for K 3p. A shell may have gaps between its marks, so its centre is a mean and needn't be a level. Weight in a distant band can pull a mark far out, and the centre too.", "The U lowers the filled states of the shell that it acts on and raises the empty ones, so these figures depend on its size.", "The shares of the highest filled and the lowest empty state are means over any states that are degenerate with them. Those within 0.3 eV can differ, since a flatter band nearby can outweigh that state.", "The rest of the states lies in shells that aren't named, such as most elements' outer s, or in no orbital, as between the atoms. Most metals' empty p shells aren't projected on, so their neighbours' counts and shares take in part of that weight.", "The remaining notes are on the crystal's structure and ground state.", "In our tests on oxides, the gap in r²SCAN with a U missed measured ones by 0.5 eV on average, and was about as often too wide as too narrow.", "r²SCAN+U can choose the wrong magnetic order, or give one to a crystal that really has none."], "caution": "The crystal's structure or ground state is in some doubt; see the notes after the results.", "structure": {"cell": {"a": 19.334, "b": 5.403, "c": 7.825, "beta": 107.47}, "sites": [["K", "4i", 0.1034, 0, 0.4486], ["K", "4i", 0.1708, 0, 0.9656], ["K", "4i", 0.305, 0, 0.708], ["K", "4i", 0.4712, 0, 0.2617], ["Co", "2a", 0, 0, 0], ["Co", "4i", 0.3117, 0, 0.302], ["O", "4i", 0.0229, 0, 0.8047], ["O", "4i", 0.224, 0, 0.3278], ["O", "4i", 0.3221, 0, 0.0856], ["O", "4i", 0.3905, 0, 0.4913]], "relaxed_in": "r²SCAN+U (U = 2.3 eV on Co)", "starting_structure": "a calculated one from the Alexandria database"}, "values": {"filled_shells": {"K 3p": {"electrons_per_atom": 6.0, "centre_eV": -12.87, "lower_mark_eV": -13.2, "upper_mark_eV": -12.6}, "Co 3d": {"electrons_per_atom": 7.0, "centre_eV": -4.28, "lower_mark_eV": -5.9, "upper_mark_eV": -1.3}, "O 2p": {"electrons_per_atom": 5.2, "centre_eV": -1.93, "lower_mark_eV": -3.8, "upper_mark_eV": -0.6}}, "shares_within_0.3_eV_of_the_valence_band_top_percent": {"O 2p": 74, "Co 3d": 21, "the rest": 5}, "shares_within_0.3_eV_of_the_conduction_band_bottom_percent": {"Co 3d": 94, "O 2p": 2, "the rest": 4}, "shares_of_the_highest_filled_state_percent": {"O 2p": 76, "Co 3d": 20, "the rest": 4}, "shares_of_the_lowest_empty_state_percent": {"Co 3d": 95, "the rest": 5}, "other_spins_edge_below_the_valence_band_top_eV": 0.65, "other_spins_edge_above_the_conduction_band_bottom_eV": 0.55, "top_and_bottom_have_opposite_spins": true}, "ground_state": {"method": "r²SCAN+U", "program": "our DFT code", "energy_above_hull_meV_per_atom": 21, "magnetic_order": "ferromagnetic", "kind_of_order_is_decided_in_this_method": false}, "notes_on_the_results": {"notes": ["The highest energy at which K 3p holds most of the states is −12.47 eV, and the next band begins 6.45 eV above that.", "The remaining notes are on the crystal's structure and ground state.", "The lowest calculated mixture of competing phases rests on the fitted energy of Co, with which that metal's compounds are usually off by 0.1 eV for each of its atoms, and seldom by over 0.3. Alloys and other metal-rich compounds of Co are left out in r²SCAN+U, and one of them might lower the mixture.", "The magnetic order is undecided, since the lowest states are too close to rank with confidence.", "The electrons with a U may settle in several states, and this is the lowest that a search found in this cell."]}, "run_times": {"this_property": ["Our DFT code, r²SCAN+U single point with density of states (19 atoms, 100 k-points, 968-point k-mesh for the density of states, spin-polarised): 6.5 min on 16 vCPUs (Intel Xeon)."]}}